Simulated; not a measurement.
{"formula": "BaCu4O4", "space_group": "P4/nbm", "property": "magnetic ground state among collinear orders", "method": {"name": "r²SCAN", "program": "dft", "known_error": "On oxides and halides that come out as metals without a U in our tests, it told rightly whether a magnet has a net moment or is an antiferromagnet in 25 of 44, and gave moments to 32 of 38 that have no magnetic order. Its competing phases and elements may have used one too. Put on one zero, their energies agreed within 0.13 meV per atom in nine of ten, but about one magnetic run in fifty ended in another state."}, "notes": ["The moments are spins alone, and a site's is that within a sphere whose radius is about 0.4 of its atom's shortest bond.", "A label such as Cu1 counts that element's sites, in the structure's order.", "r²SCAN binds monovalent Cu in oxides too weakly against divalent Cu and the metal, by about 0.1 eV for each Cu atom in our test against measurement. So it makes Cu₂O unstable against CuO and Cu, though the real one is stable.", "Without a U, r²SCAN can turn an insulating oxide or halide with moments into a metal.", "r²SCAN can give a metal moments that are too large, or that the real one lacks, and can choose the wrong order."], "caution": "Some of these results are doubtful; see the notes after them.", "values": {"magnetic_order": "ferromagnetic", "kind_of_order_is_decided_in_this_method": false, "net_moment_μB_per_formula_unit": 2.0, "magnetisation_T": 0.18, "site_moments_μB": {"Cu1": 0.27, "Cu2": 0.37, "O": 0.14}, "spin_polarisation_at_fermi_level_percent": -95, "whole_band_gap_of_the_insulating_spin_eV": 1.96, "list_of_orders": [{"order": "parallel spins", "energy_meV_per_magnetic_atom": 0}, {"order": "spins opposed in none of the bridged Cu1–Cu2 pairs at 2.64 Å, none of the Cu2–Cu2 pairs at 2.72 Å and all at 3.79 Å", "energy_meV_per_magnetic_atom": 0.4}, {"order": "spins opposed in all of the bridged Cu1–Cu2 pairs at 2.64 Å, all of the Cu2–Cu2 pairs at 2.72 Å and none at 3.79 Å (0.2 μB on Cu)", "energy_meV_per_magnetic_atom": 10.9}]}, "structure": {"origin_choice": 2, "cell": {"a": 6.396, "c": 6.51}, "sites": [["Ba", "2a", 0.25, 0.25, 0], ["Cu", "4f", 0, 0, 0.5], ["Cu", "4h", 0.75, 0.25, 0.2911], ["O", "8m", 0.0537, 0.9463, 0.2351]], "relaxed_in": "r²SCAN", "starting_structure": "a calculated one from the Materials Project"}, "ground_state": {"method": "r²SCAN", "program": "dft", "energy_above_hull_meV_per_atom": 66}, "notes_on_the_results": {"notes": ["By their coarse meshes of k-points, the list's energies can be several meV off.", "The polarisation is averaged over about 0.1 eV, and is negative since it favours the minority spin.", "The magnetic order is undecided, since the lowest states are too close to rank with confidence. One of them has opposed spins and no net moment, and the values are for another.", "This is the lowest state found from 35 collinear starts. The list's distances and energies, per Cu, are from rougher runs with fewer k-points, on the structure relaxed from parallel spins. With the full k-points, and relaxed only where that promised a gain, the best other state lies 0.5 meV per Cu higher. The list leaves out further states, from +12.8 up.", "It is a half-metal, with its gap in the majority spin. The polarisation's average reaches an edge of that gap, so the polarisation isn't a half-metal's 100% in the other spin, and the crystal may only be near one."]}}